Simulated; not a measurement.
{"material": "amorphous SiO₂/largely crystalline HfO₂ with an oxide layer of 50% Cs and 50% Gd", "family": "dipole layers between amorphous silica and largely crystalline hafnia", "design": {"dopant": "Gd", "codopant": "Cs", "share": 50}, "added_cations_1e14_per_cm2": {"Cs": 3.63, "Gd": 3.63}, "method": "Learned potentials made this structure. NEP89 quenched the two films, and PET-MAD relaxed them, and then, with every mass set to 25 u, melted the middle of the stack at 5000 K, held it at 3200 K for 4.5 ps, cooled it to 1400 K in 9 ps and then to 100 K, and relaxed it. r²SCAN in VASP at 420 eV (PAW, Γ point, dipole correction) then relaxed it for up to 12 steps, towards 0.12 eV/Å. Atoms tagged 0 stayed where the potentials put them, and those tagged 2 moved as one body. A threshold shift is the vacuum step of a blank, which is the same stack with a layer of HfO₂, less this stack's. The learned potential is poor for open 4f shells, so it melted Y in place of Gd, and only the DFT relaxation tells the two apart. There Gd is trivalent, with its 4f electrons held in the core, so their levels are left out of the gap. Our DFT code has no PAW file of Eu, Gd or Yb with 4f in the core, so VASP calculated these cells. The undoped ones are our DFT code's.", "check_against_measurements": "This method missed its check: for six elements, differences between mean shifts were 0.32 V off, where 0.25 was allowed and predicting no change gives 0.44. That supports a large change's direction, and not its size. The other quantities are unchecked. No measured shift was compared for Cs. Measured with Gd alone, in other stacks: about −0.35 V from a cap of unknown dose, though +0.11 V without the gate's silicon overlayer (Caraveo-Frescas et al., Applied Physics Letters, 2012).", "limits": "There is no silicon channel, gate metal or fixed charge, and the layer was put at the interface by hand. The potentials have no explicit long-range electrostatics. PET-MAD's energies favour large dipoles more than r²SCAN's do, so it probably exaggerates differences between layers. The slab's free faces can set its gap. The melt's height is fixed by an assumed volume for each oxide, which the added thickness mostly repeats.", "note": "This is one small glass. Its step scatters from glass to glass by 0.6 to 1.2 V, depending on the layer, so only the mean of many is a prediction. A state's shares are of its weight inside VASP's PAW spheres, and another division would give other shares.", "zero_of_the_shifts": "The blank only adds HfO₂ to HfO₂, which should shift nothing, yet its vacuum step lies 0.26 ± 0.05 V from that of the stack with no layer, for an unknown cause. So the zero of these shifts is unsure by about that much, and those from the blank were mostly more negative than the measured ones.", "threshold_shift_of_all_cells_V": {"mean": -1.103, "standard_error": 0.09, "cells": 126, "mean_from_the_stack_with_no_layer": -0.842}, "r2SCAN": {"vacuum_step_hafnia_less_silica_eV": -2.065, "slab_gap_eV": 3.76, "highest_filled_state_shares": {"O": 0.95, "Si": 0.0, "Hf": 0.0, "Gd": 0.04, "Cs": 0.0}, "lowest_empty_state_shares": {"O": 0.14, "Si": 0.0, "Hf": 0.86, "Gd": 0.0, "Cs": 0.0}, "threshold_shift_V": 0.545, "largest_force_left_eV_per_angstrom": 0.677, "dopants": {"Cs": {"effective_coordination_number": 6.23, "oxygen_bond_angstrom": 3.165, "share_of_its_oxygens_on_Si": 0.78, "share_of_its_oxygens_on_Hf": 0.3}, "Gd": {"effective_coordination_number": 5.02, "oxygen_bond_angstrom": 2.256, "share_of_its_oxygens_on_Si": 0.58, "share_of_its_oxygens_on_Hf": 0.47}}, "Si_O_Si_bridges": 42, "oxygens_on_one_Si": 12, "O_O_bonds": 0}, "structure_from_the_learned_potentials": {"cell_angstrom": [10.5, 10.5, 30.0], "elements": "O Si O Si O O O Si O O Si Si O O Si Si O Si O Si O O O O O O Si O O Si Si O Si O O O O O O O O O Si O Si Si Si Si O O O O O O O O Si Si O O O O Si Si O O Si O O O O Si O O Hf O Hf O O O O O O O Hf Hf O Hf O O O O O O O O O O O Hf O Hf O O O Hf Hf O Hf O Hf O O O O Hf O O O O O Hf Hf Hf O Hf O Hf O O O O O Hf Hf O Hf Hf Hf O Hf O Hf O O Gd O Gd O O Cs Cs Gd O Cs Gd O O Cs O", "tags": "1001101011100111000101100011100111001000000110010111100010001011001111101211211111111112221221112222222121112221222121212221111122212112222111221111111111111111", "positions_angstrom": [[9.741, 2.336, 12.095], [8.084, 5.656, 6.631], [2.458, 1.23, 7.828], [2.88, 0.607, 11.548], [4.141, 6.163, 9.96], [4.621, 7.228, 5.536], [2.515, 3.1, 9.849], [8.967, 0.831, 7.216], [6.079, 5.696, 11.729], [6.081, 7.919, 10.487], [2.529, 3.459, 11.416], [7.81, 8.662, 6.833], [7.625, 8.585, 8.466], [8.362, 6.658, 10.654], [4.444, 5.829, 11.513], [6.568, 9.133, 9.553], [8.011, 5.58, 8.26], [2.859, 3.557, 5.798], [8.404, 7.239, 6.304], [9.98, 5.826, 14.06], [5.014, 1.647, 7.274], [8.676, 6.22, 14.952], [9.083, 0.028, 13.505], [6.356, 9.006, 6.201], [0.539, 3.223, 7.996], [4.599, 8.04, 8.0], [6.192, 1.006, 11.077], [9.429, 4.347, 10.269], [7.413, 7.759, 12.859], [5.016, 5.669, 5.95], [3.93, 6.607, 8.426], [9.785, 10.489, 10.981], [1.254, 7.377, 9.354], [3.816, 4.336, 11.807], [9.648, 1.973, 6.267], [4.716, 5.544, 7.528], [1.758, 0.539, 10.321], [10.43, 6.488, 8.984], [6.643, 5.344, 5.866], [5.637, 10.237, 8.789], [2.336, 6.854, 8.184], [2.965, 3.714, 7.41], [6.07, 1.26, 8.421], [7.325, 1.504, 12.16], [7.035, 7.017, 11.502], [10.417, 3.417, 6.477], [4.815, 8.59, 6.47], [3.217, 9.407, 16.401], [9.85, 0.458, 8.51], [4.554, 8.998, 17.346], [2.874, 8.398, 15.187], [2.626, 2.068, 12.247], [1.655, 7.244, 10.887], [3.967, 4.629, 5.203], [7.546, 1.38, 7.774], [0.984, 8.976, 9.075], [8.967, 0.868, 12.144], [3.644, 0.997, 6.685], [3.87, 9.921, 6.255], [9.304, 4.615, 6.246], [4.601, 0.655, 11.4], [1.226, 3.705, 5.495], [9.072, 5.77, 9.508], [10.032, 3.89, 11.703], [8.76, 9.914, 6.428], [3.258, 1.998, 5.439], [0.343, 10.352, 9.707], [7.077, 10.17, 10.708], [6.087, 2.059, 9.829], [9.431, 4.823, 12.884], [3.702, 0.388, 15.88], [2.073, 2.758, 8.362], [8.708, 5.217, 20.44], [3.179, 9.08, 22.975], [8.2, 3.642, 19.244], [8.48, 7.713, 21.168], [1.427, 7.966, 23.26], [3.089, 8.15, 19.378], [1.561, 0.044, 20.377], [10.188, 2.778, 19.259], [9.803, 10.205, 19.208], [1.014, 4.942, 17.914], [4.88, 2.503, 21.068], [5.005, 3.205, 17.167], [3.272, 1.112, 20.632], [3.027, 6.61, 20.656], [6.776, 7.693, 18.88], [10.178, 0.052, 24.363], [8.426, 4.15, 24.789], [4.925, 4.15, 24.797], [8.462, 4.472, 17.565], [8.429, 1.344, 24.738], [1.43, 9.404, 24.787], [5.013, 7.406, 20.966], [10.319, 7.466, 18.901], [6.353, 4.794, 19.71], [10.177, 9.08, 22.974], [8.426, 9.402, 24.789], [4.927, 6.593, 24.74], [3.179, 5.3, 24.365], [10.174, 1.303, 22.778], [3.179, 0.049, 24.366], [1.424, 6.594, 24.732], [8.373, 2.059, 21.042], [1.423, 1.346, 24.736], [10.283, 1.262, 20.572], [10.166, 6.574, 20.705], [3.529, 5.089, 19.456], [6.678, 0.05, 24.365], [3.18, 3.83, 22.974], [8.426, 2.714, 23.263], [6.968, 9.978, 19.718], [6.673, 3.831, 22.976], [3.179, 1.303, 22.783], [4.928, 9.401, 24.792], [1.523, 3.883, 19.412], [6.672, 6.554, 22.783], [4.775, 10.226, 21.177], [6.675, 9.082, 22.973], [1.426, 2.446, 21.171], [10.177, 6.552, 22.779], [8.426, 7.965, 23.263], [6.676, 5.299, 24.367], [1.151, 9.019, 19.11], [6.66, 2.272, 19.032], [8.226, 9.201, 18.158], [9.09, 8.256, 16.624], [5.048, 9.013, 19.361], [1.43, 4.152, 24.789], [3.178, 6.553, 22.782], [4.931, 1.344, 24.742], [7.279, 10.368, 16.954], [8.429, 6.591, 24.733], [4.856, 3.537, 19.064], [6.9, 6.544, 20.532], [10.178, 3.828, 22.974], [4.927, 7.963, 23.264], [1.429, 2.714, 23.262], [10.178, 5.3, 24.362], [1.323, 7.855, 21.126], [6.427, 1.062, 20.693], [0.53, 5.209, 15.1], [4.926, 2.713, 23.266], [6.676, 1.305, 22.782], [4.543, 0.556, 19.009], [8.806, 8.472, 14.389], [1.872, 9.551, 17.375], [5.401, 1.003, 17.094], [3.906, 6.808, 12.655], [10.497, 7.305, 13.531], [3.304, 5.609, 16.088], [5.305, 9.426, 13.772], [9.84, 6.004, 16.946], [2.995, 2.543, 19.115], [1.119, 1.699, 15.03], [2.073, 7.89, 12.922], [2.594, 9.925, 12.556], [1.311, 5.328, 20.799], [6.818, 4.045, 14.288], [1.134, 4.164, 11.796]]}, "structure_after_r2SCAN": {"cell_angstrom": [10.5, 10.5, 30.0], "elements": "O Si O Si O O O Si O O Si Si O O Si Si O Si O Si O O O O O O Si O O Si Si O Si O O O O O O O O O Si O Si Si Si Si O O O O O O O O Si Si O O O O Si Si O O Si O O O O Si O O Hf O Hf O O O O O O O Hf Hf O Hf O O O O O O O O O O O Hf O Hf O O O Hf Hf O Hf O Hf O O O O Hf O O O O O Hf Hf Hf O Hf O Hf O O O O O Hf Hf O Hf Hf Hf O Hf O Hf O O Gd O Gd O O Cs Cs Gd O Cs Gd O O Cs O", "tags": "1001101011100111000101100011100111001000000110010111100010001011001111101211211111111112221221112222222121112221222121212221111122212112222111221111111111111111", "positions_angstrom": [[9.747, 2.247, 11.939], [8.084, 5.656, 6.631], [2.458, 1.23, 7.828], [2.851, 0.601, 11.534], [4.105, 6.146, 9.958], [4.621, 7.228, 5.536], [2.508, 3.092, 9.853], [8.967, 0.831, 7.216], [6.027, 5.665, 11.693], [6.044, 7.877, 10.42], [2.482, 3.437, 11.422], [7.81, 8.662, 6.833], [7.625, 8.585, 8.466], [8.344, 6.62, 10.662], [4.389, 5.81, 11.511], [6.551, 9.118, 9.54], [8.011, 5.58, 8.26], [2.859, 3.557, 5.798], [8.404, 7.239, 6.304], [9.799, 5.714, 13.925], [5.014, 1.647, 7.274], [8.472, 6.096, 14.78], [9.087, 0.042, 13.504], [6.356, 9.006, 6.201], [0.539, 3.223, 7.996], [4.599, 8.04, 8.0], [6.166, 0.988, 11.081], [9.424, 4.313, 10.178], [7.282, 7.775, 12.801], [5.016, 5.669, 5.95], [3.93, 6.607, 8.426], [9.756, 10.377, 10.971], [1.249, 7.375, 9.317], [3.764, 4.318, 11.816], [9.648, 1.973, 6.267], [4.716, 5.544, 7.528], [1.716, 0.564, 10.313], [10.43, 6.488, 8.984], [6.643, 5.344, 5.866], [5.637, 10.237, 8.789], [2.336, 6.854, 8.184], [2.965, 3.714, 7.41], [6.07, 1.26, 8.421], [7.314, 1.469, 12.16], [6.98, 6.982, 11.45], [10.417, 3.417, 6.477], [4.815, 8.59, 6.47], [2.831, 9.295, 16.286], [9.85, 0.458, 8.51], [4.171, 8.848, 17.212], [2.575, 8.275, 15.076], [2.579, 2.049, 12.264], [1.659, 7.184, 10.835], [3.967, 4.629, 5.203], [7.546, 1.38, 7.774], [0.984, 8.976, 9.075], [8.946, 0.811, 12.098], [3.644, 0.997, 6.685], [3.87, 9.921, 6.255], [9.304, 4.615, 6.246], [4.573, 0.669, 11.402], [1.226, 3.705, 5.495], [9.07, 5.768, 9.494], [9.982, 3.814, 11.608], [8.76, 9.914, 6.428], [3.258, 1.998, 5.439], [0.327, 10.34, 9.698], [7.042, 10.137, 10.721], [6.09, 2.05, 9.837], [9.273, 4.683, 12.777], [3.262, 0.296, 15.814], [2.073, 2.758, 8.362], [8.329, 4.995, 20.15], [2.766, 8.77, 22.768], [7.805, 3.373, 19.054], [8.073, 7.43, 20.972], [1.014, 7.656, 23.054], [2.697, 7.87, 19.188], [1.165, -0.209, 20.214], [9.781, 2.521, 19.115], [9.42, 9.939, 19.06], [0.665, 4.572, 17.725], [4.475, 2.222, 20.905], [4.61, 3.045, 17.037], [2.871, 0.842, 20.453], [2.619, 6.346, 20.468], [6.349, 7.437, 18.71], [9.765, -0.257, 24.156], [8.013, 3.841, 24.582], [4.512, 3.84, 24.59], [8.034, 4.194, 17.383], [8.016, 1.035, 24.531], [1.016, 9.095, 24.58], [4.604, 7.124, 20.783], [10.016, 7.188, 18.726], [5.957, 4.514, 19.592], [9.764, 8.77, 22.767], [8.013, 9.092, 24.582], [4.514, 6.283, 24.533], [2.766, 4.99, 24.158], [9.761, 0.993, 22.572], [2.766, -0.26, 24.159], [1.011, 6.284, 24.525], [7.962, 1.796, 20.856], [1.01, 1.036, 24.529], [9.876, 0.995, 20.393], [9.768, 6.319, 20.508], [3.137, 4.814, 19.328], [6.264, -0.259, 24.159], [2.767, 3.521, 22.768], [8.012, 2.405, 23.056], [6.566, 9.703, 19.557], [6.26, 3.522, 22.769], [2.766, 0.994, 22.576], [4.515, 9.091, 24.586], [1.136, 3.593, 19.259], [6.259, 6.244, 22.577], [4.355, 9.94, 20.988], [6.262, 8.772, 22.766], [1.021, 2.162, 20.988], [9.764, 6.243, 22.572], [8.013, 7.656, 23.056], [6.263, 4.99, 24.16], [0.778, 8.77, 18.97], [6.261, 2.029, 18.858], [7.842, 8.974, 18.021], [8.7, 8.001, 16.549], [4.657, 8.763, 19.199], [1.017, 3.842, 24.582], [2.765, 6.244, 22.575], [4.518, 1.034, 24.535], [6.991, 10.184, 16.815], [8.015, 6.282, 24.526], [4.456, 3.296, 18.929], [6.493, 6.276, 20.344], [9.765, 3.519, 22.767], [4.514, 7.654, 23.058], [1.016, 2.405, 23.055], [9.765, 4.99, 24.156], [0.922, 7.593, 20.947], [6.011, 0.794, 20.49], [0.323, 5.08, 14.984], [4.513, 2.403, 23.059], [6.263, 0.996, 22.575], [4.23, 0.347, 18.879], [8.722, 8.438, 14.286], [1.486, 9.351, 17.261], [5.081, 0.839, 16.925], [3.856, 6.762, 12.684], [10.343, 7.172, 13.391], [3.088, 5.565, 16.066], [5.157, 9.329, 13.794], [9.497, 5.715, 16.805], [2.619, 2.269, 18.965], [0.827, 1.954, 15.01], [1.964, 7.866, 12.839], [2.579, 9.88, 12.494], [0.894, 5.076, 20.585], [6.539, 4.004, 14.169], [1.074, 4.137, 11.784]]}, "run_times": ["melt and quench of 2 cells with the learned potential PET-MAD, 64 runs (160 atoms): 2,176 to 5,678 s each on 4 vCPUs (AMD EPYC, Intel Xeon).", "r²SCAN relaxation in VASP, 126 runs (160 atoms): 1,190 to 7,216 s each on 16 vCPUs (AMD EPYC, Intel Xeon).", "HSE06 single point in VASP, 4 runs (160 atoms): 1,273 to 1,780 s each on 16 vCPUs (AMD EPYC, Intel Xeon)."]}